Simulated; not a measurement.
{"reaction": "SiMe3(NHSiMe3) + H2O → SiMe2(NHSiMe3)(OH) + CH4", "what": "Exchange of Me in hexamethyldisilazane (HMDS) with H2O, in the gas", "ligands": {"Me": "methyl", "NHSiMe3": "trimethylsilylamido", "OH": "hydroxo"}, "about": "Each species is calculated as one uncharged molecule in vacuum, in its lowest form found, whatever its form in a real solid, liquid or vapour. Molecules are chosen to fill series, and some have never been made.", "series": ["Exchange of Me in SiMe3Z with H2O, in the gas", "Exchange of Me in SiMe3(NHSiMe3) with a co-reactant, in the gas"], "method": {"program": "The DFT code, in Gaussian basis sets, with all electrons and scalar relativity (X2C).", "structures": "Shapes, conformers and spins were searched with the learned potential OrbMol-v2. The lowest few of each spin were then relaxed in PBE0-D3(BJ), which also gave the harmonic vibrations. That used x2c-TZVPPall on C and H, and the energies' basis on other atoms.", "energies": "Single points on those structures, each with a search for lower electronic states, in x2c-TZVPPall (quadruple zeta from K on) with added diffuse functions, and with no counterpoise correction. Open shells are unrestricted, and so is a singlet where that lowers it. Each species has the spin that is lowest in ωB97M-V, which is the main method. ωB97M(2) is a double hybrid.", "CCSD(T)": "On restricted Hartree–Fock orbitals, in x2c-TZVPPall, plus MP2's change on going to x2c-QZVPPall with added diffuse functions. Hf to Hg instead have cc-pwCVTZ-PP and cc-pwCVQZ-PP, with core potentials. The valence is correlated, with any shells just under it, and the rest is frozen. It isn't extrapolated to a complete basis.", "thermal_terms": "An ideal gas at 1 bar, of rigid rotors with PBE0-D3(BJ)'s unscaled harmonic vibrations. The entropy of modes under about 100 cm⁻¹ is damped by Grimme's formula. Only one conformer counts, so entropies and free energies of floppy molecules are rough. All the methods share these terms, and the spin–orbit shift.", "charges_and_bond_orders": "Intrinsic charges and spin populations come from the DFT code's own form of intrinsic atomic orbitals, and bond orders are Wiberg–Mayer indices in similar orbitals.", "spin_orbit_coupling": "Only degenerate radicals' first-order lowering is counted, from their PBE0 orbitals, or for a free atom from the DFT code's built-in PBE atom."}, "check_against_measurements": "On 30 measured exchange enthalpies (nearly all the mean, per ligand, of replacing all of a centre's halides, methyls or hydrides with HF or water), ωB97M-V is off by a mean of 5 kJ/mol (11%), and passes the marks that were set beforehand. Its changes between like molecules are 19% off, and 58 of the 58 clear ones have the right sign. The other methods' mean errors are PBE0-D3(BJ) 15% on 32, r²SCAN-D4 10% on 32, ωB97M(2) 9.7%, CCSD(T) 7.6%. Cases that the two ωB97M functionals were probably fitted to don't count for those.", "check_of_the_search": "Of 139 random reactions that were searched again, with 2.5 times the effort and other random starts, 0 of 263 species and 2 of 32 saddles came out over 4 kJ/mol lower. The largest fall in a barrier was 41 kJ/mol (13%). The reaction enthalpies moved by a mean of 0.1 kJ/mol (0.04%). That leaves out 1 whose repeat hadn't ended.", "products_less_reactants": {"enthalpy_at_298_K_kJ_per_mol": {"ωB97M-V": -111.6, "PBE0-D3(BJ)": -104.6, "r²SCAN-D4": -115.8, "ωB97M(2)": -112.6, "CCSD(T)": -112.6}, "agreement": "The 5 values agree on its sign. They span 11 kJ/mol, or 10% of ωB97M-V's.", "its_parts_kJ_per_mol": {"ωB97M-V electronic energy": -113.0, "spin–orbit shift": 0.0, "PBE0-D3(BJ) zero-point energy": 3.0, "heating to 298 K": -1.6}, "PBE0-D3(BJ)_entropy_at_298_K_J_per_mol_K": -7, "ωB97M-V_Gibbs_energy_at_1_bar_kJ_per_mol": {"298 K": -109, "500 K": -108, "700 K": -106}, "D3(BJ)_dispersion's_part_of_PBE0's_value_kJ_per_mol": 4.8}, "barrier": {"path": "One step, in the reactant's spin, in which one molecule of the co-reactant binds to the centre, and passes a hydrogen to the leaving ligand's donor atom. No other mechanism was searched, and one may be faster. Any complex of the two reactants isn't calculated here. Where a Lewis acid meets a base such as NH3 or H2O, the barrier from their complex can be higher by 100 kJ/mol or more.", "search": "It's the lowest found in 32 tries with the learned potential OrbMol-v2, refined in PBE0-D3(BJ). Only the potential's own saddle, which lies close by, was followed downhill to both sides.", "check_against_measurements": "This kind of step is unchecked, as the check had no such case. A check on 9 measured activation energies (of β-hydride elimination from alkyls of B, Al and Ga, and of the decay of SiH4, Si2H6 and GeH4) missed its marks, as only 5 gave a saddle in PBE0. With ωB97M-V added for such saddles, 9 of the same cases give one, and ωB97M-V is off by a mean of 10 kJ/mol (6.3%), and most on Si2H6, whose saddle lies under its products. Its changes between like molecules are 83% off, and too few are clear for a verdict.", "from_the_separate_reactants_to_the_saddle_without_tunnelling": {"enthalpy_at_298_K_kJ_per_mol": {"ωB97M-V": 179.8, "PBE0-D3(BJ)": 172.9, "r²SCAN-D4": 162.7, "ωB97M(2)": 185.7, "CCSD(T)": 187.0}, "agreement": "The 5 values agree on its sign. They span 24 kJ/mol, or 13% of ωB97M-V's.", "its_parts_kJ_per_mol": {"ωB97M-V electronic energy": 185.9, "spin–orbit shift": 0.0, "PBE0-D3(BJ) zero-point energy": 0.9, "heating to 298 K": -7.0}, "PBE0-D3(BJ)_entropy_at_298_K_J_per_mol_K": -167, "ωB97M-V_Gibbs_energy_at_1_bar_kJ_per_mol": {"298 K": 229, "500 K": 264, "700 K": 299}, "D3(BJ)_dispersion's_part_of_PBE0's_value_kJ_per_mol": -9.4}, "saddle_in_PBE0-D3(BJ)": {"imaginary_wavenumber_cm⁻¹": 1243, "breaking": [{"bond": "O–H", "length_Å": 1.211, "order": 0.39}, {"bond": "Si–C", "length_Å": 2.246, "order": 0.37}], "forming": [{"bond": "C–H", "length_Å": 1.376, "order": 0.39}, {"bond": "Si–O", "length_Å": 1.949, "order": 0.38}], "moving_hydrogen's_intrinsic_charge_e": 0.32, "centre's_intrinsic_charge_e": 1.38, "atoms_Å": "Si 0.000 0.000 0.000; C 0.728 -0.632 -2.029; H 0.591 -1.697 -1.852; H 1.652 -0.537 -2.619; H -0.082 -0.252 -2.648; C 0.741 -1.177 1.250; H -0.049 -1.692 1.800; H 1.352 -1.935 0.756; H 1.380 -0.649 1.957; C -1.633 -0.832 -0.507; H -2.295 -0.844 0.366; H -1.494 -1.866 -0.826; H -2.149 -0.300 -1.310; C 0.901 4.053 0.411; Si -0.091 2.849 1.463; C -1.603 3.748 2.104; C 0.986 2.282 2.880; N -0.685 1.504 0.533; H 0.376 4.297 -0.516; H 1.901 3.691 0.157; H 1.047 4.985 0.963; H -1.316 4.616 2.701; H -2.210 3.095 2.737; H -2.231 4.103 1.284; H 0.441 1.608 3.543; H 1.333 3.134 3.471; H 1.865 1.752 2.505; H -1.692 1.503 0.463; O 1.722 0.885 -0.226; H 1.411 0.212 -1.184; H 1.623 1.808 -0.476"}}, "rates": {"method": "Transition-state theory for this one path, with no tunnelling or recrossing, for a free precursor molecule in 100 Pa of the co-reactant. It's capped where the step or its reverse would outrun the collisions of hard spheres 5 Å across. Where the two bind by over about 90 kJ/mol, most of the precursor can be held as their complex, and reacts more slowly than this. It's the forward rate alone, in the high-pressure limit, so a small molecule at a reactor's pressure can be far slower, and a surface far faster. The rates aren't checked against measurements, and an error of 10 kJ/mol changes one 8-fold at 300 °C. The methods share their entropies, whose error can be tenfold too, and isn't in the spread.", "200 °C": {"log10_of_the_rate_per_s": {"ωB97M-V": -18.7, "PBE0-D3(BJ)": -17.9, "r²SCAN-D4": -16.8, "ωB97M(2)": -19.3, "CCSD(T)": -19.5}, "spread_across_methods_in_powers_of_ten": 2.7, "in_ωB97M-V": {"set_by": "the saddle", "ΔH_kJ_per_mol": 179, "log10_of_the_prefactor_of_exp(−ΔH/RT)_per_s": 1.1}}, "300 °C": {"log10_of_the_rate_per_s": {"ωB97M-V": -15.2, "PBE0-D3(BJ)": -14.5, "r²SCAN-D4": -13.6, "ωB97M(2)": -15.7, "CCSD(T)": -15.8}, "spread_across_methods_in_powers_of_ten": 2.2, "in_ωB97M-V": {"set_by": "the saddle", "ΔH_kJ_per_mol": 180, "log10_of_the_prefactor_of_exp(−ΔH/RT)_per_s": 1.2}}, "400 °C": {"log10_of_the_rate_per_s": {"ωB97M-V": -12.7, "PBE0-D3(BJ)": -12.1, "r²SCAN-D4": -11.4, "ωB97M(2)": -13.1, "CCSD(T)": -13.2}, "spread_across_methods_in_powers_of_ten": 1.9, "in_ωB97M-V": {"set_by": "the saddle", "ΔH_kJ_per_mol": 181, "log10_of_the_prefactor_of_exp(−ΔH/RT)_per_s": 1.3}}}, "species": [{"species": "SiMe3(NHSiMe3)", "name": "hexamethyldisilazane (HMDS)", "formula": "C6H19NSi2", "spin": "singlet", "starts_relaxed": {"by the learned potential": 32, "by DFT, until clearly higher": 2}, "in_PBE0-D3(BJ)": {"bonds_to_the_centre": [{"ligand": "Me", "count": 3, "distances_Å": {"Si–C": 1.874}, "bond_order": 0.85, "relaxed_force_constant_N_per_m": 280, "ligand's_intrinsic_charge_e": -0.32}, {"ligand": "NHSiMe3", "count": 1, "distances_Å": {"Si–N": 1.733}, "bond_order": 0.86, "relaxed_force_constant_N_per_m": 394, "ligand's_intrinsic_charge_e": -0.37}], "angles_degrees": {"C–Si–C": [108, 109, 110], "C–Si–N": [108, 110, 112]}, "centre's_charge_e": {"intrinsic": 1.3, "Bader": 2.94}, "dipole_moment_D": 0.47, "highest_filled_level_eV": -6.8, "orbital_gap_eV": 6.47, "zero_point_energy_kJ_per_mol": 624.8, "entropy_at_298_K_J_per_mol_K": 520, "strongest_harmonic_infrared_bands_[cm⁻¹,km/mol]": [[857, 183], [867, 127], [947, 331], [1181, 253], [1273, 225]], "atoms_Å": "Si 0.000 0.000 0.000; C 0.710 0.277 -1.712; H 1.127 -0.645 -2.123; H 1.507 1.024 -1.689; H -0.061 0.635 -2.398; C 1.370 -0.615 1.118; H 0.992 -0.833 2.119; H 1.813 -1.529 0.716; H 2.173 0.120 1.216; C -1.372 -1.268 -0.102; H -1.780 -1.488 0.887; H -1.008 -2.204 -0.532; H -2.190 -0.913 -0.734; C 1.619 3.297 0.466; Si 0.067 2.828 1.403; C -1.168 4.233 1.353; C 0.532 2.477 3.183; N -0.678 1.454 0.655; H 1.390 3.550 -0.571; H 2.348 2.483 0.459; H 2.101 4.161 0.929; H -0.763 5.126 1.835; H -2.089 3.967 1.878; H -1.428 4.495 0.325; H -0.349 2.202 3.768; H 0.990 3.351 3.654; H 1.244 1.651 3.247; H -1.682 1.515 0.580"}}, {"species": "H2O", "name": "water", "formula": "H2O", "smiles": "O", "spin": "singlet"}, {"species": "SiMe2(NHSiMe3)(OH)", "name": "hydroxydimethyl(trimethylsilylamino)silane", "formula": "C5H17NOSi2", "spin": "singlet", "starts_relaxed": {"by the learned potential": 36, "by DFT, until clearly higher": 3}, "in_PBE0-D3(BJ)": {"bonds_to_the_centre": [{"ligand": "Me", "count": 2, "distances_Å": {"Si–C": 1.867}, "bond_order": 0.85, "relaxed_force_constant_N_per_m": 289, "ligand's_intrinsic_charge_e": -0.32}, {"ligand": "NHSiMe3", "count": 1, "distances_Å": {"Si–N": 1.724}, "bond_order": 0.85, "relaxed_force_constant_N_per_m": 407, "ligand's_intrinsic_charge_e": -0.37}, {"ligand": "OH", "count": 1, "distances_Å": {"Si–O": 1.659}, "bond_order": 0.77, "relaxed_force_constant_N_per_m": 432, "ligand's_intrinsic_charge_e": -0.47}], "angles_degrees": {"C–Si–C": [111], "C–Si–N": [107, 114], "C–Si–O": [104, 112], "N–Si–O": [110]}, "centre's_charge_e": {"intrinsic": 1.47, "Bader": 3.05}, "dipole_moment_D": 1.64, "highest_filled_level_eV": -7.02, "orbital_gap_eV": 6.62, "zero_point_energy_kJ_per_mol": 567.1, "entropy_at_298_K_J_per_mol_K": 515, "strongest_harmonic_infrared_bands_[cm⁻¹,km/mol]": [[863, 121], [913, 339], [946, 316], [1180, 277], [1273, 148]], "atoms_Å": "Si 0.000 0.000 0.000; C 0.478 -1.256 -1.295; H -0.253 -2.067 -1.349; H 0.529 -0.790 -2.281; H 1.454 -1.699 -1.082; C -1.607 0.827 -0.436; H -1.529 1.342 -1.396; H -1.886 1.563 0.319; H -2.411 0.092 -0.506; C -0.809 -1.446 4.261; Si -0.024 -0.176 3.134; C 1.725 0.161 3.717; C -0.980 1.429 3.161; N -0.034 -0.816 1.518; H -0.806 -1.103 5.298; H -0.265 -2.394 4.228; H -1.843 -1.641 3.972; H 2.338 -0.743 3.669; H 1.739 0.521 4.749; H 2.199 0.923 3.094; H -2.026 1.276 2.887; H -0.546 2.152 2.467; H -0.953 1.870 4.160; H 0.046 -1.820 1.459; O 1.080 1.258 0.063; H 1.969 1.036 0.338"}}, {"species": "CH4", "name": "methane", "formula": "CH4", "smiles": "C", "spin": "singlet"}], "run_times": ["search over shapes, conformers and spins, with the learned potential OrbMol-v2, 4 runs (3 to 28 atoms): 13 to 98 s each on 4 vCPUs (AMD EPYC).", "PBE0-D3(BJ) relaxations and vibrations, in the DFT code (28 atoms): 66 s on 16 vCPUs (AMD EPYC).", "single points in four functionals, with PBE0's charges and bond orders, in the DFT code, 2 runs (28 to 31 atoms): 66 to 79 s each on 16 vCPUs (AMD EPYC).", "PBE0-D3(BJ) relaxations and vibrations, in the DFT code, 2 runs (3 to 5 atoms): 7 s each on 4 vCPUs (AMD EPYC).", "single points in four functionals, with PBE0's charges and bond orders, in the DFT code, 2 runs (3 to 5 atoms): 13 to 14 s each on 4 vCPUs (AMD EPYC).", "PBE0-D3(BJ) relaxations and vibrations, in the DFT code (26 atoms): 150 s on 8 vCPUs (AMD EPYC).", "single points in four functionals, with PBE0's charges and bond orders, in the DFT code (26 atoms): 104 s on 8 vCPUs (AMD EPYC).", "CCSD(T) in a triple-zeta basis, and MP2 in a quadruple-zeta one, in the DFT code, 2 runs (28 to 31 atoms): 27 to 39 s each on one H200.", "CCSD(T) in a triple-zeta basis, and MP2 in a quadruple-zeta one, in the DFT code, 2 runs (3 to 5 atoms): 3 to 5 s each on 4 vCPUs (AMD EPYC).", "CCSD(T) in a triple-zeta basis, and MP2 in a quadruple-zeta one, in the DFT code (26 atoms): 418 s on 32 vCPUs (AMD EPYC).", "search for the saddle point, with the learned potential OrbMol-v2 (31 atoms): 926 s on 4 vCPUs (AMD EPYC).", "PBE0-D3(BJ) saddle search and vibrations, in the DFT code (31 atoms): 78 s on 16 vCPUs (AMD EPYC)."]}